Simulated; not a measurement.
{"formula": "CsYMo2O8", "space_group": "P2/c", "property": "Seebeck coefficient against doping and temperature", "of": {"carriers": "holes"}, "method": {"name": "Boltzmann equation at a constant relaxation time, on HSE06's bands with spin–orbit coupling, as our own script fitted them to its levels and r²SCAN's", "program": "The DFT code and BoltzTraP2 26.3.1", "known_error": "In our only tests with gaps over 1 eV in r²SCAN, on three oxides and TiCoSb, whose gaps reach 2.2 eV, it fell short of all 14 measured coefficients, typically by a third. Our checks add no k-points between the lines that a note describes, so a value can occasionally be off by several times what they show, above all where many bands cross near an edge, as in a supercell."}, "notes": ["Each mass is that of one parabolic band with as many holes and the same conductivity or Seebeck coefficient.", "While one sign of carrier conducts, the coefficient depends on how the relaxation time changes with energy, and not on its length. The second set of values has scattering in proportion to the density of states, which in doped crystals missed measurements by more, nearly always falling short, and sometimes had the wrong sign.", "Doping only moves the Fermi level in the static crystal's bands, which is crude at 10²¹ per cm³. Phonon drag and polarons are left out, and whether the crystal can be so doped or so heated isn't calculated.", "The remaining notes are on the crystal's structure and ground state.", "In a wide-gap oxide of Ti, V, Nb, Ta, Mo or W, the gap in r²SCAN is typically 0 to 15% below the measured edge of absorption, by our tests."], "caution": "Some of these results are doubtful; see the notes after them.", "structure": {"cell": {"a": 9.654, "b": 5.036, "c": 8.002, "beta": 93.01}, "sites": [["Cs", "2e", 0, 0.0602, 0.25], ["Y", "2f", 0.5, -0.0013, 0.25], ["Mo", "4g", 0.3064, 0.4783, 0.4874], ["O", "4g", 0.1421, 0.3883, 0.9746], ["O", "4g", 0.3161, 0.26, 0.3137], ["O", "4g", 0.3157, 0.2632, 0.6637], ["O", "4g", 0.434, 0.2503, 0.9959]], "relaxed_in": "r²SCAN", "starting_structure": "a calculated one from the Materials Project"}, "values": {"net_doping_per_cm3": [1e+18, 1e+19, 1e+20, 1e+21], "seebeck_coefficient_microvolt_per_K": {"300 K": [746, 548, 350, 153], "600 K": [797, 599, 400, 200], "900 K": [820, 622, 423, 222]}, "seebeck_coefficient_with_scattering_by_density_of_states_microvolt_per_K": {"300 K": [720, 522, 326, 139], "600 K": [791, 593, 395, 200], "900 K": [820, 622, 424, 225]}, "seebeck_coefficient_by_axis_microvolt_per_K": {"best conducting": {"300 K": [748, 550, 351, 152], "600 K": [795, 596, 398, 197], "900 K": [818, 620, 421, 220]}, "second": {"300 K": [746, 548, 350, 156], "600 K": [802, 604, 406, 206], "900 K": [824, 625, 426, 226]}, "third": {"300 K": [670, 472, 274, null], "600 K": [null, null, null, null], "900 K": [null, null, null, null]}}, "conductivity_over_relaxation_time_1e18_per_ohm_m_s": {"300 K": [0.0077, 0.077, 0.77, 7.7], "600 K": [0.007, 0.07, 0.7, 6.8], "900 K": [0.0062, 0.062, 0.62, 5.9]}, "conductivity_over_relaxation_time_by_axis_1e18_per_ohm_m_s": {"best conducting": {"300 K": [0.014, 0.14, 1.4, 14], "600 K": [0.013, 0.13, 1.3, 12], "900 K": [0.011, 0.11, 1.1, 11]}, "second": {"300 K": [0.0085, 0.085, 0.85, 8.4], "600 K": [0.008, 0.08, 0.79, 7.8], "900 K": [0.0072, 0.072, 0.71, 7.0]}, "third": {"300 K": [0.00034, 0.0034, 0.032, null], "600 K": [null, null, null, null], "900 K": [null, null, null, null]}}, "fermi_level_below_the_valence_band_top_eV": {"300 K": [-0.16, -0.1, -0.04, 0.04], "600 K": [-0.37, -0.25, -0.13, 0.0], "900 K": [-0.59, -0.42, -0.24, -0.04]}, "conductivity_mass_in_electron_masses": {"300 K": [3.7, 3.7, 3.7, 3.7], "600 K": [4.0, 4.0, 4.0, 4.1], "900 K": [4.6, 4.6, 4.6, 4.7]}, "seebeck_mass_in_electron_masses": {"300 K": [7.1, 7.1, 7.0, 6.3], "600 K": [5.3, 5.3, 5.2, 4.8], "900 K": [4.2, 4.2, 4.2, 3.9]}, "highest_power_factor_over_relaxation_time_1e10_W_per_m_K2_s": {"300 K": 18, "600 K": 27, "900 K": 29}, "doping_at_that_power_factor_per_cm3": {"300 K": 8e+20, "600 K": 1e+21, "900 K": 1e+21}, "seebeck_coefficient_at_that_power_factor_microvolt_per_K": {"300 K": 169, "600 K": 200, "900 K": 222}, "gap_of_these_bands_eV": 5.03}, "ground_state": {"method": "r²SCAN", "program": "dft", "energy_above_hull_meV_per_atom": 0, "magnetic_order": "none"}, "notes_on_the_results": {"notes": ["The bands are r²SCAN's, corrected by a fit to HSE06's own levels at 36 k-points. Near the edges the fit misses a point that is left out of it by about 6 meV, on average.", "The bands have a gap of 5.03 eV, against a gap of 3.94 eV in r²SCAN with spin–orbit coupling.", "Within 0.3 eV of their top, the valence bands have maxima at Γ (one valley) and at Γ (one valley, shared by 2 bands, 0.01 eV lower).", "The sums count the calculated bands' states within 1.2 eV of the band edges, with BoltzTraP2's limit on the Fermi function's argument (fd._FD_XMAX) set to 60. For the second set, our script finds the mean squared velocity at each energy in bins of 0.005 meV, on up to eight randomly shifted k-meshes.", "BoltzTraP2 interpolated the bands from 332 k-points that symmetry leaves distinct, and misses further points near the edges by about 2 meV. The crystal's lattice planes lie up to 9.6 Å apart, so each k-point near a band edge was put on a line of 12 across the zone, at right angles to those planes. As a check, the sums were repeated with lines of half as many, and with a Fourier series that is smoother from one line to the next, each time with other random shifts. That changes the given tables of Seebeck coefficients and conductivities by 2% or less, with a coefficient's size taken as at least 86 μV/K and at most 500. The values along an axis are null wherever it conducts under 2% as well as the best, since the fit's errors of a few meV can exceed the bands' own dispersion along it.", "The values without an axis are for grains of all orientations side by side. In so low a symmetry the axes are the conductivity's principal ones, which are found anew at each doping and temperature. It can conduct under 5% as well along the third as it does at best, so the coefficient there is of little use.", "The highest power factor is sought among the dopings of 10¹⁷ to 10²¹ per cm³ that give the coefficient the carriers' own sign, and leave the Fermi level within 0.5 eV of the gap. At 600 and 900 K it is still rising at one of those limits."]}, "run_times": {"this_property": ["r²SCAN+SOC single point with band energies, 5 runs (24 atoms, 24 k-points): from 21 s (bands at 6 k-points) to 57 s (bands at 52 k-points) on 16 vCPUs (Intel Xeon), summing to 3.9 min.", "Gaussian-process model of a hybrid's correction to the bands, 3 runs: 1 to 4 s each on 4 vCPUs (AMD EPYC), summing to 7 s.", "HSE06+SOC single point with band energies, 4 runs (24 atoms, 12 k-points, light settings): from 86 s (bands at 6 k-points) to 1.8 min (bands at 9 k-points) on 32 vCPUs (Intel Xeon), summing to 6.3 min.", "r²SCAN+SOC single point with band energies, 3 runs (24 atoms, 24 k-points, bands at 63 k-points): 1.9 to 2.1 min each on 16 vCPUs (Intel Xeon), summing to 5.9 min.", "BoltzTraP2, band interpolation and Boltzmann transport, 3 runs (24 atoms, 23 bands): from 24 s (170 irreducible k-points) to 34 s (332 irreducible k-points) on 4 vCPUs (AMD EPYC), summing to 90 s.", "BoltzTraP2, band interpolation and search for valleys (24 atoms, 23 bands, 149 irreducible k-points): 3 s on 4 vCPUs (AMD EPYC).", "Together these used 6.0 vCPU-hours."]}}